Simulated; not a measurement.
{"formula": "ZnGeN2", "space_group": "P2_1/c", "property": "electric field gradients and quadrupole couplings", "method": {"name": "r²SCAN", "program": "dft", "known_error": "In our tests on 74 crystals, 83 quadrupole couplings of various elements lay typically 10% from the measured ones, and within 25% four times in five, though small ones can be far off."}, "notes": ["The gradients are for atoms at rest. Vzz is the tensor's principal value of largest size. A coupling is the size of eQVzz/h, for the isotope's tabulated quadrupole moment Q (Stone, IAEA, INDC(NDS)-0833, 2021). A site's number counts its element's sites in the structure's order.", "The remaining notes are on the crystal's structure and ground state.", "The gap in r²SCAN is typically 20 to 30% too narrow, by our tests."], "caution": "Some of these results are doubtful; see the notes after them.", "structure": {"cell": {"a": 5.477, "b": 6.381, "c": 5.47, "beta": 91.22}, "sites": [["Zn", "4e", 0.1751, 0.1325, 0.4063], ["Ge", "4e", 0.3327, 0.6373, 0.4156], ["N", "4e", 0.2038, 0.6468, 0.101], ["N", "4e", 0.3206, 0.1218, 0.0766]], "relaxed_in": "r²SCAN", "starting_structure": "a calculated one from the Alexandria database"}, "values": {"sites": {"Zn": {"Vzz_1e21_V_per_m2": 3.78, "asymmetry": 0.2, "isotope": "67Zn", "quadrupole_coupling_size_MHz": 11.2, "highest_NQR_line_MHz": 3.32}, "Ge": {"Vzz_1e21_V_per_m2": 5.75, "asymmetry": 0.34, "isotope": "73Ge", "quadrupole_coupling_size_MHz": 27.3, "highest_NQR_line_MHz": 4.5}, "N1": {"Vzz_1e21_V_per_m2": -4.29, "asymmetry": 0.66, "Vzz_axis": "at 88° to its shortest bond (to Ge)", "isotope": "14N", "quadrupole_coupling_size_MHz": 2.12, "highest_NQR_line_MHz": 1.94}, "N2": {"Vzz_1e21_V_per_m2": 3.38, "asymmetry": 0.81, "Vzz_axis": "at 43° to its shortest bond (to Ge)", "isotope": "14N", "quadrupole_coupling_size_MHz": 1.67, "highest_NQR_line_MHz": 1.59}}}, "ground_state": {"method": "r²SCAN", "program": "dft", "energy_above_hull_meV_per_atom": 81, "magnetic_order": "none"}, "notes_on_the_results": {"notes": ["By Löwdin's projections, N1's p orbital along the axis of Vzz holds 1.68 electrons, and the two across it 1.44 each on average; N2's p orbital along the axis of Vzz holds 1.38 electrons, and the two across it 1.61 each on average. These counts move charge from anions to cations, so they compare only between sites with like neighbours, and to about 0.03 electron. In our tests such counts followed large changes of a gradient, but not always those of about 10%.", "Where the asymmetry is near 1, Vzz's sign and axis say little.", "The remaining notes are on the crystal's structure and ground state.", "The crystal lies 81 meV per atom above another structure of this formula, a measured one (COD 1528213) in space group Pna2_1."]}, "run_times": {"this_property": ["r²SCAN single point with electric field gradients (16 atoms, 200 k-points): 8 s on 16 vCPUs (AMD EPYC).", "r²SCAN single point (16 atoms, 200 k-points): 9 s on 16 vCPUs (AMD EPYC).", "Together these used 4.5 vCPU-minutes."]}}